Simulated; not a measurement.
{"formula": "BaSrBr4", "space_group": "R-3m", "property": "effective masses", "method": {"name": "r²SCAN+rVV10 without spin–orbit coupling or phonons, as the bare bands' conductivity masses, averaged over each edge's carriers at 300 K", "program": "The DFT code and BoltzTraP2 26.3.1", "known_error": "In our tests against HSE06 with spin–orbit coupling, r²SCAN's mean masses were 8% off for the electrons of 12 semiconductors and 13% off for the holes of nine, which were mostly too light."}, "notes": ["A carrier's mass is the harmonic mean over directions.", "The distance to the next band is the least at one k-point, among the states within 0.1 eV of the edge.", "Coordinates of k are in the reciprocal axes of the conventional cell.", "The remaining notes are on the crystal's structure and ground state.", "The gap of a halide in r²SCAN+rVV10 is typically 25 to 35% too narrow, by our tests."], "values": {"electron_mass_mₑ": 0.53, "electron_masses_by_direction_mₑ": {"in the ab plane": 0.53, "along c": 0.52}, "electron_density_of_states_mass_mₑ": 0.65, "effective_density_of_conduction_states_at_300_K_per_cm3": 1.3e+19, "conduction_bottom_at": "Γ", "distance_to_the_next_conduction_band_eV": 0.47, "hole_mass_mₑ": 1.0, "hole_masses_by_direction_mₑ": {"in the ab plane": 0.99, "along c": 1.0}, "hole_density_of_states_mass_mₑ": 3.4, "effective_density_of_valence_states_at_300_K_per_cm3": 1.5e+20, "valence_top_at": "zone-boundary point k = (0, 0.5, 1)", "distance_to_the_next_valence_band_eV": 0.19}, "structure": {"cell": {"a": 5.318, "c": 25.943}, "sites": [["Ba", "3a", 0, 0, 0], ["Sr", "3b", 0, 0, 0.5], ["Br", "6c", 0, 0, 0.1284], ["Br", "6c", 0, 0, 0.3784]], "relaxed_in": "r²SCAN+rVV10", "starting_structure": "a calculated one from the Alexandria database"}, "ground_state": {"method": "r²SCAN+rVV10", "program": "dft", "energy_above_hull_meV_per_atom": 30, "magnetic_order": "none"}, "run_times": {"this_property": ["r²SCAN+rVV10 single point with band energies (6 atoms, 49 k-points, bands at 35 k-points): 8 s on 4 vCPUs (Intel Xeon).", "r²SCAN+rVV10 single point with band energies, 5 runs (6 atoms, 49 k-points): from 7 s (bands at 257 k-points) to 12 s (bands at 214 k-points) on 16 vCPUs (Intel Xeon), summing to 44 s.", "BoltzTraP2, band interpolation and Boltzmann transport (6 atoms, 4 bands, 725 irreducible k-points): 26 s on 4 vCPUs (AMD EPYC).", "Together these used 14 vCPU-minutes."]}}